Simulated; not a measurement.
{"formula": "LaGeSi", "space_group": "I-4m2", "property": "optical response and colour of a metal", "method": {"name": "r²SCAN", "program": "dft", "known_error": "In our tests on 21 metals, its reflectance near 633 nm missed the measured one by 4 percentage points in the median, but by 19 to 28 in copper, TiN and AuAl₂, and in an earlier test by 38 in VN."}, "notes": ["The spectrum is that of independent particles, without local fields or spin–orbit coupling. The free electrons' damping isn't calculated, but taken as 0.1 eV. The transitions between bands are smeared by 0.1 eV, and their lifetimes, which would smooth peaks and dips, are left out.", "A reflectance is a flat surface's at normal incidence, and the colour is that of its mirror reflection in daylight. They and ε are means over polarisations. The film is free-standing and has that mean ε, and the sunlight is AM1.5G. The sphere is far smaller than the wavelength, and a value for a range is a mean over photon energy.", "r²SCAN misplaces the f levels of La, so the transitions from or to them are unreliable.", "The lowest plasmon is taken as the first energy at which ε₁ rises through zero with an ε₂ under 2, or under 5 if that zero is sharp. The strongest peak of energy loss can lie far higher. Over 8 eV ε₁ often grazes zero, so the plasmon can be many eV wide, and another zero could have counted. Its energy hasn't been tested against measurement."], "caution": "The crystal's structure or ground state is in some doubt; see the notes after the results.", "structure": {"cell": {"a": 4.318, "c": 14.782}, "sites": [["La", "2a", 0, 0, 0], ["La", "2c", 0, 0.5, 0.25], ["Ge", "4e", 0, 0, 0.4127], ["Si", "4f", 0, 0.5, 0.6704]], "relaxed_in": "r²SCAN", "starting_structure": "a calculated one from the Open Quantum Materials Database"}, "values": {"unscreened_plasma_energy_of_free_electrons_eV": 4.79, "least_unscreened_plasma_energy_over_polarisations_eV": 4.54, "polarisation_of_plasmon_and_onset": "along c", "lowest_plasmon_eV": 14.13, "interband_onset_eV": null, "reflectance_percent": {"450 nm": 49, "550 nm": 55, "633 nm": 62, "650 nm": 62}, "permittivity_at_633_nm": {"ε1": -8.8, "ε2": 16}, "interband_ε2": {"0.5 eV": 71, "0.75 eV": 47, "1 eV": 40, "1.25 eV": 36, "1.5 eV": 26, "2 eV": 15, "3 eV": 13, "5 eV": 10}, "plasmonic_quality_−ε1/ε2_at_633_nm": 0.53, "colour_CIELAB": {"L*": 79, "a*": 4, "b*": 7, "C*": 8}, "sunlight_absorbed_by_an_opaque_piece_percent": 37, "daylight_through_a_10_nm_film_percent": 31, "width_of_hyperbolic_range_eV": 0.0, "absorption_of_a_small_sphere_in_water_um2_per_um3": {"400 to 700 nm": 18, "700 to 1350 nm": 4.5}, "mean_interband_ε2_from_800_to_2500_nm": 41}, "ground_state": {"method": "r²SCAN", "program": "dft", "energy_above_hull_meV_per_atom": 27, "magnetic_order": "none"}, "notes_on_the_results": {"notes": ["The free electrons' plasma energy is 4.79 eV (4.5 across c and 5.3 along c). The plasmon is given for light polarised along c, where the crystal conducts best. That polarisation's ε₁ first rises through zero at 4.75 eV, but with an ε₂ of 7.6 that is too damped to count as a plasmon. The lowest zero that is sharp, or has little loss, is the plasmon at 14.13 eV.", "For light polarised along c, the ε₂ of the transitions between bands is already over 1 at 0.3 eV, the lowest energy that is looked at, so no onset is given. A clear window, in which it stays under 1 just above the plasmon, is looked for only where the plasmon lies under 5 eV.", "At 633 nm, by axis, ε is −4.5 + 15i across c and −17 + 19i along c. Depending on the polarisation, it reflects 56% across c and 74% along c, a contrast of 18 points.", "The absorption of a small sphere of it in water has no strong, clear peak between 0.5 and 5 eV, but rises to 53 μm² per μm³ by 5 eV. The sphere's plasmon needs ε₁ near −3.5 and a small ε₂.", "From 2.41 eV to 3.22 eV, ε₁ is negative for one polarisation and positive for another, and that is the widest of several such stretches. But to count as hyperbolic it has to be larger in size than ε₂ in both, and no such range is 0.05 eV wide. Within that stretch it comes nearest at 2.56 eV, where ε is 2.0 + 13i across c and −5.4 + 12i along c.", "The remaining notes are on the crystal's structure and ground state.", "Another structure of this formula, one from OQMD in space group Imma, lies 10 meV per atom below the crystal."]}, "run_times": {"this_property": ["r²SCAN single point with independent-particle optics (6 atoms, 400 k-points, 200-point k-mesh for the optics, 94 bands, k·p interpolation between the k-points): 78 s on 4 vCPUs (Intel Xeon)."]}}